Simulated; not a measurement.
{"formula": "BaSc2Te4", "space_group": "Pnma", "property": "point defect", "of": {"defect": "Mg on Sc's site", "site": ["Sc", "4c", 0.0561, 0.25, 0.3904]}, "method": {"name": "HSE06 supercell at one k-point, with the atoms held where r²SCAN+rVV10 left them after a search in PBEsol, and corrected for its size", "program": "VASP 6.6.1, with our DFT code for the band gap and the permittivities, and pydefect 0.10.1 for the correction"}, "notes": ["Only the nearest neighbours are listed, so longer bonds may be left out.", "A shallow level's depth isn't the hybrid's own, since the model takes its mass and permittivity from the study in r²SCAN.", "The remaining notes are on the crystal's structure and ground state.", "Without spin–orbit coupling, a narrow gap in r²SCAN+rVV10 of a compound of Sb, Te, Hg or Tl can be too wide as well as too narrow.", "With spin–orbit coupling a gap in r²SCAN+rVV10 is usually too narrow, so it needn't be nearer the real one than the gap without."], "caution": "Some of these results are doubtful; see the notes after them.", "structure": {"cell": {"a": 13.349, "b": 4.284, "c": 15.595}, "sites": [["Ba", "4c", 0.2374, 0.25, 0.1718], ["Sc", "4c", 0.0561, 0.25, 0.3904], ["Sc", "4c", 0.0804, 0.25, 0.9035], ["Te", "4c", 0.0882, 0.25, 0.5738], ["Te", "4c", 0.297, 0.25, 0.8502], ["Te", "4c", 0.3781, 0.25, 0.5264], ["Te", "4c", 0.4716, 0.25, 0.2845]], "relaxed_in": "r²SCAN+rVV10", "starting_structure": "a calculated one from the Materials Project"}, "values": {"host_band_gap_eV": 1.04, "stable_charges": [0, -1], "transition_levels": [{"charges": "0/-1", "above_valence_band_eV": 0.02, "below_conduction_band_eV": 1.02, "kind": "shallow acceptor"}]}, "ground_state": {"method": "r²SCAN+rVV10", "program": "our DFT code", "energy_above_hull_meV_per_atom": 0, "magnetic_order": "none"}, "notes_on_the_results": {"notes": ["Charges from +1 to −1 were calculated, in a supercell of 84 atoms whose images lie 12.9 Å apart. There, at one mean-value k-point, away from Γ, VASP relaxed nine defect structures with PBEsol, and then, with r²SCAN+rVV10, the best at each charge that the defect held. A relaxation stops, often at its first step in the second functional, once it is predicted to gain under 4 meV more in the first or 8 meV in the second, and that gain is counted. One that runs out of steps may have up to 50 meV left. The size correction (after Kumagai and Oba) uses a static permittivity of 16 to 20 by axis. Of two sites it is on the one that is lowest at a charge of −1, by 0.09 eV in PBEsol. Its other charges were started only there, and on another site its levels may differ.", "VASP then ran HSE06 on two of the defect's structures and on the perfect cell, with the atoms held. Those are the states that were stable in r²SCAN or might become so, and the hybrid hasn't tested any other charge. The valence-band top is the perfect cell's highest level, moved by r²SCAN's step from its k-point to the true top, and the gap of 1.0 eV is HSE06's by our DFT code. These values leave out spin–orbit coupling, which narrows the ground state's gap by 0.22 eV.", "As the Fermi level rises through the gap, the defect's charge goes from 0 to −1. (0/−1) is shallow: no deeper state of its hole was found, and a hydrogen-like model with a calculated band mass of 0.45 free-electron masses binds it by roughly 0.019 eV. No positive state was found to be stable in the gap.", "Counting from the valence-band top, the study from r²SCAN+rVV10's energies, in the same gap, has (0/−1) shallow, about 0.019 eV from the valence-band top by a hydrogen-like model.", "At a charge of −1, it has 6 Te at 2.87 to 2.99 Å, where Sc had 6 Te at 2.89 to 2.97 Å.", "In HSE06 some of the charge is in a band at a charge of 0, so that state is left out.", "These further numbers aren't settled. A state at a charge of 0 isn't counted, since some of the charge is in a band. If it is counted, then by HSE06's own states, at 0 and −1, (0/−1) lies 0.07 eV inside the valence band. The energy of so spread a hole depends on the cell. At its one k-point, the perfect crystal's highest filled level lies 0.23 eV below the valence-band top, and the hole gains up to 0.05 eV by exchange with itself.", "The remaining notes are on the crystal's structure and ground state.", "The ground state's band edges weren't searched for again with spin–orbit coupling, so its gap with that may be too wide."], "on_the_method": {"known_error": "Only two deep acceptors' levels were checked, which were 0.06 and 0.13 eV deeper than measured."}}, "run_times": {"this_property": ["Our DFT code, r²SCAN single point, 2 runs (28 atoms): 23 s (12 k-points) and 91 s (60 k-points) on 4 vCPUs (Intel Xeon).", "Our DFT code, r²SCAN single point with band energies (28 atoms, 24 k-points, bands at 63 k-points): 4 s on one H100 GPU.", "Our DFT code, r²SCAN single point with band energies (28 atoms, 24 k-points, bands at 4 k-points): 67 s on 4 vCPUs (Intel Xeon Platinum 8375C).", "Our DFT code, HSE06 single point with band energies (28 atoms, 10 k-points, bands at 1 k-point): 4.8 min on 32 vCPUs (AMD EPYC).", "Our DFT code, r²SCAN single point with band energies (28 atoms, 24 k-points, bands at 4 k-points): 16 s on 16 vCPUs (AMD EPYC).", "Our DFT code, r²SCAN DFPT Γ-point phonons, permittivity and Born charges with their ground state (28 atoms, 60 k-points, further k-points of its own for the field's response): 9.6 min on 16 vCPUs (AMD EPYC).", "pydefect, finite-size charge corrections, 10 runs: 2 to 4 s each on 4 vCPUs, summing to 28 s.", "Its runs, timed or not, include those on the perfect crystal, and the semilocal search for the defect's structures."]}}